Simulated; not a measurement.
{"formula": "MnSnTeO6", "space_group": "P321", "property": "Bader charges", "method": {"name": "r²SCAN+U (U = 1.7 eV on Mn), with Bader's analysis of the density", "program": "our DFT code", "known_error": "In our tests on over 100 crystals, our DFT code's and VASP's mean charges of an element differed by 0.01 e in the median, and by about 0.3 e at most, in perchlorates, where our DFT code's match a calculation with all the electrons."}, "notes": ["Sites are numbered by element in the order of the structure's list, and are given only where an element's atoms differ by 0.05 e or more.", "A Bader charge is not an oxidation state: in a salt it's usually smaller, and in an alloy it also counts how the atoms share the space.", "Our own script averages the atoms' charges, and gives any maximum of the density on a bond between two like atoms of a non-metal or metalloid to those atoms.", "The values leave out spin–orbit coupling.", "The remaining notes are on the crystal's structure and ground state.", "In our tests on oxides of divalent Mn or Ni, the gap in r²SCAN with a U was mostly too narrow, by up to 1.8 eV.", "r²SCAN+U can choose the wrong magnetic order, or give one to a crystal that really has none."], "caution": "The crystal's structure or ground state is in some doubt; see the notes after the results.", "values": {"mean_charges_e": {"Mn": 1.62, "Sn": 2.6, "Te": 3.44, "O": -1.28}, "charges_of_unlike_sites_e": {"Te1": 3.49, "Te2": 3.42}, "mean_basin_volumes_Å3": {"Mn": 10.2, "Sn": 10.1, "Te": 8.4, "O": 13.2}}, "structure": {"cell": {"a": 8.827, "c": 4.809}, "sites": [["Mn", "3e", 0.3722, 0, 0], ["Sn", "3f", 0.7006, 0, 0.5], ["Te", "1a", 0, 0, 0], ["Te", "2d", "1/3", "2/3", 0.4913], ["O", "6g", 0.0951, 0.2073, 0.2249], ["O", "6g", 0.1254, 0.5908, 0.2712], ["O", "6g", 0.2243, 0.4548, 0.7144]], "relaxed_in": "r²SCAN+U (U = 1.7 eV on Mn)", "starting_structure": "a calculated one from the Open Quantum Materials Database"}, "ground_state": {"method": "r²SCAN+U", "program": "our DFT code", "energy_above_hull_meV_per_atom": 0, "magnetic_order": "ferrimagnetic", "kind_of_order_is_decided_in_this_method": false}, "notes_on_the_results": {"notes": ["The remaining notes are on the crystal's structure and ground state.", "The magnetic order is undecided, since the lowest states are too close to rank with confidence.", "The gap depends on the order: in r²SCAN+U and on the same k-points, another state, with opposed spins and no net moment, has a gap that is 0.23 eV wider."]}, "run_times": {"this_property": ["Our DFT code, r²SCAN+U single point with Bader charges (27 atoms, 144 k-points, spin-polarised): 1.7 min on 16 vCPUs (AMD EPYC)."]}}